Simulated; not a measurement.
{"material": "amorphous Hf₅₃Zr₃₄Ti₁₃ oxide", "nominal_atomic_percent": {"Hf": 17.67, "O": 66.67, "Ti": 4.33, "Zr": 11.33}, "how_its_cells_were_made": "The learned potential PET-MAD-S 1.6 cooled 6 melts of about 100 atoms (starting temperature 4200 to 4500 K) at 92 to 290 K/ps, with its pressure corrected to DFT's, to 45% of their starting temperature, and then to 300 K in a few ps. VASP, in r²SCAN+rVV10 without spin, then relaxed each glass's atoms and volume at 0 K. Springs kept the hot anions from pairing. So fast a quench leaves more disorder than a real glass has, and the composition may really crystallise or unmix.", "cell": "Number 5 of 6. One cell's values scatter about the glass's.", "atoms_in_the_cell": {"Hf": 17, "O": 66, "Ti": 5, "Zr": 11}, "structure": {"method": "A learned potential's quench, last relaxed in r²SCAN+rVV10 by our DFT code.", "cubic_cell_side_angstrom": 10.59, "positions_angstrom": {"Hf": [[0.59, 6.95, 9.77], [0.45, 10.44, 3.18], [7.63, 2.26, 3.45], [7.78, 1.68, 7.97], [9.75, 4.65, 7.64], [9.86, 9.98, 10.14], [10.52, 2.6, 5.14], [4.27, 2.03, 8.88], [0.26, 7.15, 2.73], [8.67, 9.8, 5.33], [0.81, 1.76, 8.63], [1.9, 5.41, 5.07], [8.69, 3.61, 10.54], [3.6, 8.1, 6.29], [2.23, 0.28, 6.05], [5.25, 3.02, 5.67], [8.1, 9.45, 2.11]], "O": [[7.07, 6.59, 3.99], [0.54, 4.28, 6.22], [8.33, 5.53, 6.47], [3.83, 1.52, 5.13], [9.74, 8.05, 0.72], [4.22, 8.34, 8.27], [7.1, 7.75, 1.41], [4.28, 7.41, 4.34], [4.84, 5.29, 1.42], [10.3, 8.56, 8.75], [5.27, 9.06, 10.33], [5.59, 4.78, 6.67], [6.65, 4.02, 4.45], [2.31, 2.67, 9.76], [9.47, 5.67, 9.9], [7.12, 9.51, 4.05], [9.83, 10.58, 1.59], [0.43, 6.29, 7.81], [7.0, 7.46, 9.07], [3.8, 4.33, 4.68], [5.98, 0.42, 8.8], [5.89, 7.25, 6.6], [10.29, 3.33, 9.04], [1.55, 8.82, 2.66], [2.4, 5.7, 9.72], [1.73, 7.44, 5.48], [5.05, 5.68, 9.2], [2.6, 3.57, 1.63], [3.14, 9.59, 4.73], [1.38, 1.26, 4.38], [3.51, 3.54, 7.71], [3.98, 0.62, 10.46], [6.44, 1.46, 4.88], [7.81, 1.91, 10.0], [1.35, 3.69, 3.99], [7.68, 10.39, 6.98], [9.59, 8.8, 3.41], [9.64, 0.69, 8.61], [9.09, 5.95, 2.3], [0.84, 6.17, 1.07], [2.17, 6.26, 3.15], [7.84, 9.89, 0.03], [1.07, 0.46, 10.19], [9.01, 2.66, 6.62], [7.87, 4.05, 8.58], [0.26, 9.9, 5.49], [0.98, 1.72, 6.7], [5.07, 9.68, 6.3], [3.24, 6.07, 6.71], [7.5, 3.32, 1.72], [5.38, 2.7, 10.5], [9.25, 0.97, 4.13], [2.98, 0.74, 8.0], [7.14, 5.35, 0.27], [2.08, 9.19, 7.31], [3.8, 7.47, 1.37], [8.99, 8.08, 6.15], [1.93, 1.09, 2.13], [5.84, 2.34, 7.44], [10.38, 2.85, 0.93], [4.58, 9.74, 2.64], [1.87, 8.43, 10.25], [7.04, 0.65, 2.14], [9.16, 3.53, 3.92], [4.97, 2.61, 2.71], [10.48, 6.15, 4.44]], "Ti": [[3.52, 5.23, 8.3], [1.46, 2.22, 0.77], [3.4, 8.4, 2.95], [5.67, 3.66, 1.41], [8.48, 6.56, 0.74]], "Zr": [[0.27, 8.11, 6.75], [6.06, 0.44, 0.26], [6.79, 5.73, 7.96], [2.88, 2.54, 3.44], [2.75, 5.56, 1.29], [6.18, 9.07, 8.04], [5.58, 7.07, 0.23], [3.13, 9.63, 9.46], [5.26, 10.41, 4.46], [5.54, 5.97, 4.96], [8.57, 5.42, 4.4]]}}, "density": {"method": "The volume that VASP's r²SCAN+rVV10 gave after the learned potential's quench.", "known_error": "It was 4% from the measured density (root mean square) in 45 oxide glasses and dense films.", "g_per_cm3": 7.46}, "thermal_conductivity": {"method": "Calculated by the harmonic theory of Allen and Feldman, in r²SCAN+rVV10 without spin, by our plane-wave PAW DFT code. That relaxed the cell's atoms again at its volume, to 0.003 eV/Å, and found its force constants by perturbation theory, at 500 eV and Γ. They were interpolated to 4×4×4 wavevectors, with the long-ranged forces of the Born charges. A mode's diffusivity sums its couplings to the others by the heat flux, and we gave that sum's delta function a Gaussian's standard deviation of 1.2 meV, which is four spacings of the lower half of the modes. The modes have Bose–Einstein statistics, and the structure is frozen at every temperature. Anharmonicity, the long free paths of sound waves, any electrons' heat and a film's interfaces are left out.", "known_error": "It usually reads low, and it failed its check on films. For about 55 bulk oxide glasses at room temperature, it gave a median 0.8 of the measured value, and 0.65 to 1.1 for eight in ten. About a quarter of those were measured as diffusivities, which we multiplied by our own heat capacities. For 19 oxide and nitride films the median was 0.8 too, but that range was 0.5 to 1.6, and it predicted the changes between one laboratory's films no better than assuming none. In–Zn and In–Ga–Zn oxides read 0.45 to 0.75, and no oxide of Hf or Zr could be checked. Other temperatures are nearly unchecked, and the cold values can be much lower still, as Si₃N₄'s was at 100 K.", "at_300_k_w_per_m_k": 0.899, "along_x_y_and_z_at_300_k_w_per_m_k": [0.908, 0.906, 0.882], "by_temperature_w_per_m_k": {"100 K": 0.425, "150 K": 0.6, "200 K": 0.733, "250 K": 0.829, "300 K": 0.899, "400 K": 0.986, "500 K": 1.03, "600 K": 1.06}}, "dielectric_response": {"method": "Perturbation theory in r²SCAN+rVV10 by our DFT code, on a shifted 2×2×2 mesh, with the ions' part from the harmonic modes at Γ. One soft mode can dominate that part in a cell.", "known_error": "These weren't themselves checked against measurements. In 356 oxide cells both constants were a median 2% above those of a method in VASP, whose static constant erred by about 25% against measured oxides. That one was 1.6 to 1.8 times too high for five of nine films with much La or Zr, and only 0.4 to 0.6 of the four highest measured constants, those of Nb₂O₅, SrTa₂O₆, LaLuO₃ and a bismuth borate.", "electronic_dielectric_constant": 4.69, "static_dielectric_constant": 22.7, "mean_born_charges_e": {"Hf": 5.08, "O": -2.52, "Ti": 4.66, "Zr": 5.19}}, "notes_on_the_results": {"remarks": ["1 of the 6 melts showed Bragg peaks at first, and ended amorphous only when cooled again, faster."]}, "run_times": ["r²SCAN+rVV10 relaxation, perturbation theory with a field and Allen–Feldman sums in our DFT code (99 atoms): 622 s on 16 vCPUs (AMD EPYC)."]}